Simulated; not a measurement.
{"reaction": "AlCl2(OtBu) → AlCl(OtBu) + Cl", "what": "Loss of Cl from (tert-butoxo)dichloroaluminium as a radical, in the gas", "ligands": {"OtBu": "tert-butoxo"}, "about": "Each species is calculated as one uncharged molecule in vacuum, in its lowest form found, whatever its form in a real solid, liquid or vapour. Molecules are chosen to fill series, and some have never been made.", "series": ["Loss of Cl from MCl2(OtBu) as a radical, in the gas", "Loss of X from Al(OtBu)X2 as a radical, in the gas", "Loss of Cl from AlCl2Z as a radical, in the gas"], "method": {"program": "The DFT code, in Gaussian basis sets, with all electrons and scalar relativity (X2C).", "structures": "Shapes, conformers and spins were searched with the learned potential OrbMol-v2. The lowest few of each spin were then relaxed in PBE0-D3(BJ), which also gave the harmonic vibrations. That used x2c-TZVPPall on C and H, and the energies' basis on other atoms.", "energies": "Single points on those structures, each with a search for lower electronic states, in x2c-TZVPPall (quadruple zeta from K on) with added diffuse functions, and with no counterpoise correction. Open shells are unrestricted, and so is a singlet where that lowers it. Each species has the spin that is lowest in ωB97M-V, which is the main method. ωB97M(2) is a double hybrid.", "CCSD(T)": "On restricted Hartree–Fock orbitals, in x2c-TZVPPall, plus MP2's change on going to x2c-QZVPPall with added diffuse functions. Hf to Hg instead have cc-pwCVTZ-PP and cc-pwCVQZ-PP, with core potentials. The valence is correlated, with any shells just under it, and the rest is frozen. It isn't extrapolated to a complete basis.", "thermal_terms": "An ideal gas at 1 bar, of rigid rotors with PBE0-D3(BJ)'s unscaled harmonic vibrations. The entropy of modes under about 100 cm⁻¹ is damped by Grimme's formula. Only one conformer counts, so entropies and free energies of floppy molecules are rough. All the methods share these terms, and the spin–orbit shift.", "charges_and_bond_orders": "Intrinsic charges and spin populations come from the DFT code's own form of intrinsic atomic orbitals, and bond orders are Wiberg–Mayer indices in similar orbitals.", "spin_orbit_coupling": "Only degenerate radicals' first-order lowering is counted, from their PBE0 orbitals, or for a free atom from the DFT code's built-in PBE atom."}, "check_against_measurements": "This reaction counts as unchecked, as the check had too few cases like it. On 36 measured main-group bond enthalpies (nearly all to H, halogens or alkyls, and none of them to Ga or In), ωB97M-V is off by a mean of 10 kJ/mol (3.1%), and passes the marks that were set beforehand.", "check_of_the_search": "Of 139 random reactions that were searched again, with 2.5 times the effort and other random starts, 0 of 263 species and 2 of 32 saddles came out over 4 kJ/mol lower. The largest fall in a barrier was 41 kJ/mol (13%). The reaction enthalpies moved by a mean of 0.1 kJ/mol (0.04%). That leaves out 1 whose repeat hadn't ended.", "products_less_reactants": {"enthalpy_at_298_K_kJ_per_mol": {"ωB97M-V": 498.5, "PBE0-D3(BJ)": 476.2, "r²SCAN-D4": 481.1, "ωB97M(2)": 486.2, "CCSD(T)": 486.5}, "agreement": "The 5 values agree on its sign. They span 22 kJ/mol, or 4% of ωB97M-V's.", "its_parts_kJ_per_mol": {"ωB97M-V electronic energy": 505.5, "spin–orbit shift": -3.7, "PBE0-D3(BJ) zero-point energy": -5.7, "heating to 298 K": 2.4}, "PBE0-D3(BJ)_entropy_at_298_K_J_per_mol_K": 138, "ωB97M-V_Gibbs_energy_at_1_bar_kJ_per_mol": {"298 K": 457, "500 K": 429, "700 K": 401}, "D3(BJ)_dispersion's_part_of_PBE0's_value_kJ_per_mol": 3.9}, "the_broken_bond_in_PBE0-D3(BJ)": {"ligand": "Cl", "distances_Å": {"Al–Cl": 2.083}, "bond_order": 0.93, "relaxed_force_constant_N_per_m": 265, "ligand's_intrinsic_charge_e": -0.37, "ligand's_Bader_charge_e": -0.82, "electronic_energy_to_part_the_unrelaxed_fragments_kJ_per_mol": 486, "their_relaxation_afterwards_kJ_per_mol": {"the rest": -4, "the ligand": 0}}, "ceilings_on_the_rate": {"method": "A rough ceiling, as no path was searched: the equilibrium constant, times the rate at which the two products would rejoin if every collision of hard spheres 5 Å across did so, and at most kT/h. A barrier to rejoining, a change of spin or the need to line up makes the real rate lower, perhaps by powers of ten. It's the forward rate alone, in the high-pressure limit, so a small molecule at a reactor's pressure can be far slower, and a surface far faster. The rates aren't checked against measurements, and an error of 10 kJ/mol changes one 8-fold at 300 °C. The methods share their entropies, whose error can be tenfold too, and isn't in the spread.", "200 °C": {"log10_of_the_rate_per_s": {"ωB97M-V": -37.9, "PBE0-D3(BJ)": -35.5, "r²SCAN-D4": -36.0, "ωB97M(2)": -36.6, "CCSD(T)": -36.6}, "spread_across_methods_in_powers_of_ten": 2.5, "in_ωB97M-V": {"set_by": "the products' parting", "ΔH_kJ_per_mol": 499, "log10_of_the_prefactor_of_exp(−ΔH/RT)_per_s": 17.1}}, "300 °C": {"log10_of_the_rate_per_s": {"ωB97M-V": -28.3, "PBE0-D3(BJ)": -26.3, "r²SCAN-D4": -26.8, "ωB97M(2)": -27.2, "CCSD(T)": -27.3}, "spread_across_methods_in_powers_of_ten": 2.0, "in_ωB97M-V": {"set_by": "the products' parting", "ΔH_kJ_per_mol": 499, "log10_of_the_prefactor_of_exp(−ΔH/RT)_per_s": 17.1}}, "400 °C": {"log10_of_the_rate_per_s": {"ωB97M-V": -21.6, "PBE0-D3(BJ)": -19.9, "r²SCAN-D4": -20.3, "ωB97M(2)": -20.7, "CCSD(T)": -20.7}, "spread_across_methods_in_powers_of_ten": 1.7, "in_ωB97M-V": {"set_by": "the products' parting", "ΔH_kJ_per_mol": 499, "log10_of_the_prefactor_of_exp(−ΔH/RT)_per_s": 17.1}}}, "species": [{"species": "AlCl2(OtBu)", "name": "(tert-butoxo)dichloroaluminium", "formula": "C4H9AlCl2O", "spin": "singlet", "starts_relaxed": {"by the learned potential": 32, "by DFT, until clearly higher": 2}, "in_PBE0-D3(BJ)": {"bonds_to_the_centre": [{"ligand": "Cl", "count": 1, "distances_Å": {"Al–Cl": 2.083}, "bond_order": 0.93, "relaxed_force_constant_N_per_m": 265, "ligand's_intrinsic_charge_e": -0.37}, {"ligand": "Cl", "count": 1, "distances_Å": {"Al–Cl": 2.073}, "bond_order": 0.97, "relaxed_force_constant_N_per_m": 277, "ligand's_intrinsic_charge_e": -0.36}, {"ligand": "OtBu", "count": 1, "distances_Å": {"Al–O": 1.661}, "bond_order": 0.83, "relaxed_force_constant_N_per_m": 438, "ligand's_intrinsic_charge_e": -0.45}], "angles_degrees": {"Cl–Al–Cl": [118], "Cl–Al–O": [119, 123]}, "centre's_charge_e": {"intrinsic": 1.17, "Bader": 2.45}, "dipole_moment_D": 2.27, "highest_filled_level_eV": -8.49, "orbital_gap_eV": 7.47, "zero_point_energy_kJ_per_mol": 340.1, "entropy_at_298_K_J_per_mol_K": 430, "strongest_harmonic_infrared_bands_[cm⁻¹,km/mol]": [[611, 190], [1105, 251], [1231, 214], [1392, 48], [3139, 76]], "atoms_Å": "Al 0.000 0.000 0.000; Cl 0.613 1.981 0.197; Cl -1.221 -0.499 -1.599; C 0.639 -0.460 3.336; C 1.224 -1.343 2.243; C 2.661 -0.946 1.942; C 1.145 -2.808 2.640; O 0.445 -1.197 1.062; H 0.685 0.592 3.046; H 1.193 -0.578 4.269; H -0.403 -0.729 3.519; H 2.716 0.105 1.648; H 3.059 -1.559 1.131; H 3.295 -1.085 2.820; H 0.109 -3.094 2.823; H 1.539 -3.437 1.840; H 1.724 -2.995 3.546"}}, {"species": "AlCl(OtBu)", "name": "(tert-butoxo)chloroaluminium", "formula": "C4H9AlClO", "spin": "doublet", "⟨S²⟩_in_ωB97M-V": 0.751, "starts_relaxed": {"by the learned potential": 32, "by DFT, until clearly higher": 2}, "in_PBE0-D3(BJ)": {"bonds_to_the_centre": [{"ligand": "Cl", "count": 1, "distances_Å": {"Al–Cl": 2.122}, "bond_order": 0.96, "relaxed_force_constant_N_per_m": 219, "ligand's_intrinsic_charge_e": -0.39}, {"ligand": "OtBu", "count": 1, "distances_Å": {"Al–O": 1.674}, "bond_order": 0.88, "relaxed_force_constant_N_per_m": 400, "ligand's_intrinsic_charge_e": -0.46}], "angles_degrees": {"Cl–Al–O": [122]}, "centre's_charge_e": {"intrinsic": 0.84, "Bader": 1.68}, "centre's_intrinsic_spin_population": 0.87, "dipole_moment_D": 1.41, "highest_filled_level_eV": -6.3, "orbital_gap_eV": 3.51, "zero_point_energy_kJ_per_mol": 334.3, "entropy_at_298_K_J_per_mol_K": 402, "strongest_harmonic_infrared_bands_[cm⁻¹,km/mol]": [[656, 44], [1086, 240], [1225, 184], [1391, 49], [3136, 83]], "atoms_Å": "Al 0.000 0.000 0.000; Cl -0.612 1.579 -1.278; C 2.191 -3.093 -1.394; C 1.502 -1.787 -1.756; C 0.417 -2.024 -2.795; C 2.514 -0.769 -2.261; O 0.903 -1.291 -0.566; H 1.464 -3.807 -1.005; H 2.676 -3.531 -2.268; H 2.947 -2.920 -0.627; H 0.841 -2.437 -3.713; H -0.325 -2.727 -2.413; H -0.085 -1.086 -3.045; H 2.019 0.172 -2.509; H 3.269 -0.577 -1.497; H 3.019 -1.135 -3.157"}}, {"species": "Cl", "name": "chlorine atom", "formula": "Cl", "smiles": "[Cl]", "spin": "doublet", "⟨S²⟩_in_ωB97M-V": 0.752}], "run_times": ["search over shapes, conformers and spins, with the learned potential OrbMol-v2, 2 runs (16 to 17 atoms): 85 to 87 s each on 4 vCPUs (AMD EPYC).", "PBE0-D3(BJ) relaxations and vibrations, in the DFT code, 2 runs (16 to 17 atoms): 78 to 147 s each on 8 vCPUs (AMD EPYC).", "single points in four functionals, with PBE0's charges and bond orders, in the DFT code, 2 runs (16 to 17 atoms): 58 to 67 s each on 8 vCPUs (AMD EPYC).", "PBE0-D3(BJ) relaxations and vibrations, in the DFT code (1 atoms): 5 s on 4 vCPUs (Intel Xeon).", "single points in four functionals, with PBE0's charges and bond orders, in the DFT code (1 atoms): 7 s on 4 vCPUs (Intel Xeon).", "CCSD(T) in a triple-zeta basis, and MP2 in a quadruple-zeta one, in the DFT code, 2 runs (16 to 17 atoms): 304 to 659 s each on 16 vCPUs (AMD EPYC).", "CCSD(T) in a triple-zeta basis, and MP2 in a quadruple-zeta one, in the DFT code (1 atoms): 4 s on 4 vCPUs (AMD EPYC).", "PBE0-D3(BJ) single points of the two unrelaxed fragments, in the DFT code (16 atoms): 7 s on 4 vCPUs (AMD EPYC)."]}